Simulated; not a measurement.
{"formula": "RaSrTa2O7", "space_group": "Immm", "property": "electric field gradients and quadrupole couplings", "method": {"name": "r²SCAN", "program": "dft", "known_error": "In our tests on 74 crystals, 83 quadrupole couplings of various elements lay typically 10% from the measured ones, and within 25% four times in five, though small ones can be far off."}, "notes": ["The gradients are for atoms at rest. Vzz is the tensor's principal value of largest size. A coupling is the size of eQVzz/h, for the isotope's tabulated quadrupole moment Q (Stone, IAEA, INDC(NDS)-0833, 2021). A site's number counts its element's sites in the structure's order.", "Spin–orbit coupling is left out, which can move the gradients at and beside Ta. In our tests it moved some heavy elements' by next to nothing, and Bi's in Bi₂Se₃ by over half.", "We haven't compared a gradient at Ra with measurement, so the known error doesn't cover it.", "The remaining notes are on the crystal's structure and ground state.", "Nearly all the compounds of Ra from which the hull is built are copies of like elements' compounds, so a missing competing phase is likelier than usual.", "The gap in r²SCAN is typically 20 to 30% too narrow, by our tests."], "values": {"sites": {"Ra": {"Vzz_1e21_V_per_m2": -39.9, "asymmetry": 0.27}, "Sr1": {"Vzz_1e21_V_per_m2": 4.85, "asymmetry": 0.06, "isotope": "87Sr", "quadrupole_coupling_size_MHz": 35.8, "highest_NQR_line_MHz": 5.96}, "Sr2": {"Vzz_1e21_V_per_m2": 6.47, "asymmetry": 0.21, "isotope": "87Sr", "quadrupole_coupling_size_MHz": 47.7, "highest_NQR_line_MHz": 7.92}, "Ta": {"Vzz_1e21_V_per_m2": -16.3, "asymmetry": 0.4, "isotope": "181Ta", "quadrupole_coupling_size_MHz": 1251, "highest_NQR_line_MHz": 264}, "O1": {"Vzz_1e21_V_per_m2": 1.95, "asymmetry": 0.41, "Vzz_axis": "along c (towards a neighbouring Ta)", "isotope": "17O", "quadrupole_coupling_size_MHz": 1.21, "highest_NQR_line_MHz": 0.352}, "O2": {"Vzz_1e21_V_per_m2": 1.57, "asymmetry": 0.39, "Vzz_axis": "along b (towards a neighbouring Ta)", "isotope": "17O", "quadrupole_coupling_size_MHz": 0.969, "highest_NQR_line_MHz": 0.283}, "O3": {"Vzz_1e21_V_per_m2": 2.86, "asymmetry": 0.77, "Vzz_axis": "along b", "isotope": "17O", "quadrupole_coupling_size_MHz": 1.77, "highest_NQR_line_MHz": 0.486}, "O4": {"Vzz_1e21_V_per_m2": 2.9, "asymmetry": 0.68, "Vzz_axis": "along a (towards a neighbouring Ta)", "isotope": "17O", "quadrupole_coupling_size_MHz": 1.8, "highest_NQR_line_MHz": 0.501}, "O5": {"Vzz_1e21_V_per_m2": -1.96, "asymmetry": 0.07, "Vzz_axis": "towards a neighbouring Ta", "isotope": "17O", "quadrupole_coupling_size_MHz": 1.21, "highest_NQR_line_MHz": 0.364}}}, "structure": {"cell": {"a": 3.999, "b": 7.877, "c": 20.701}, "sites": [["Ra", "4i", 0, 0, 0.2364], ["Sr", "2a", 0, 0, 0], ["Sr", "2d", 0.5, 0, 0.5], ["Ta", "8l", 0, 0.2513, 0.3995], ["O", "4h", 0, 0.2159, 0.5], ["O", "4i", 0, 0, 0.3924], ["O", "4j", 0.5, 0, 0.0791], ["O", "8l", 0, 0.2464, 0.0905], ["O", "8l", 0, 0.2913, 0.3108]], "relaxed_in": "r²SCAN", "starting_structure": "a guess, made by putting other elements into another crystal's structure, with its cell estimated from like compounds, by learned potentials and a fit to DFT's volumes"}, "ground_state": {"method": "r²SCAN", "program": "dft", "energy_above_hull_meV_per_atom": 0, "magnetic_order": "none"}, "notes_on_the_results": {"notes": ["By Löwdin's projections, O3's p orbital along the axis of Vzz holds 1.61 electrons, and the two across it 1.69 each on average; O4's p orbital along the axis of Vzz holds 1.61 electrons, and the two across it 1.69 each on average; O5's p orbital along the axis of Vzz holds 1.65 electrons, and the two across it 1.63 each on average. These counts move charge from anions to cations, so they compare only between sites with like neighbours, and to about 0.03 electron. In our tests an imbalance of under 0.2 electron followed the gradient poorly."]}, "run_times": {"this_property": ["r²SCAN single point with electric field gradients (22 atoms, 120 k-points): 38 s on 4 vCPUs (Intel Xeon).", "r²SCAN single point (22 atoms, 120 k-points): 44 s on 4 vCPUs (Intel Xeon).", "Together these used 5.5 vCPU-minutes."]}}